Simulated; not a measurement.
{"formula": "SrCa2Se3", "space_group": "P-3m1", "property": "electric field gradients and quadrupole couplings", "method": {"name": "r²SCAN+rVV10", "program": "dft", "known_error": "In our tests on 74 crystals, 83 quadrupole couplings of various elements lay typically 10% from the measured ones, and within 25% four times in five, though small ones can be far off."}, "notes": ["The gradients are for atoms at rest. Vzz is the tensor's principal value of largest size. A coupling is the size of eQVzz/h, for the isotope's tabulated quadrupole moment Q (Stone, IAEA, INDC(NDS)-0833, 2021). A site's number counts its element's sites in the structure's order.", "The remaining notes are on the crystal's structure and ground state.", "The gap in r²SCAN+rVV10 is typically 20 to 30% too narrow, by our tests."], "structure": {"cell": {"a": 4.255, "c": 10.437}, "sites": [["Sr", "1a", 0, 0, 0], ["Ca", "2d", "1/3", "2/3", 0.3388], ["Se", "1b", 0, 0, 0.5], ["Se", "2d", "1/3", "2/3", 0.8217]], "relaxed_in": "r²SCAN+rVV10", "starting_structure": "a calculated one from the Open Quantum Materials Database"}, "values": {"sites": {"Sr": {"Vzz_1e21_V_per_m2": -1.1, "asymmetry": 0.0, "isotope": "87Sr", "quadrupole_coupling_size_MHz": 8.12, "highest_NQR_line_MHz": 1.35}, "Ca": {"Vzz_1e21_V_per_m2": 0.192, "asymmetry": 0.0, "Vzz_axis": "along c", "isotope": "43Ca", "quadrupole_coupling_size_MHz": 0.189, "highest_NQR_line_MHz": 0.041}, "Se1": {"Vzz_1e21_V_per_m2": -1.3, "asymmetry": 0.0}, "Se2": {"Vzz_1e21_V_per_m2": 0.51, "asymmetry": 0.0}}}, "ground_state": {"method": "r²SCAN+rVV10", "program": "dft", "energy_above_hull_meV_per_atom": 9, "magnetic_order": "none"}, "run_times": {"this_property": ["r²SCAN+rVV10 single point with electric field gradients (6 atoms, 243 k-points): 10 s on 4 vCPUs (AMD EPYC)."]}}